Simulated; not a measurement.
{"material": "HfO2 with B on 18.8% of the cation sites and compensating vacancies on 4.69% of the O sites, stress-free", "series": ["HfO2 with 6 X on cation sites and 3 anion vacancies, in a cell of 32 formula units, stress-free: the element X changes", "HfO2 with 2n B on cation sites and n anion vacancies, in a cell of 32 formula units, stress-free: the number n changes"], "method": "Plane-wave PAW DFT in our DFT code, with static nuclei, in a neutral periodic cell of 32 formula units, Hf26B6O61. Structures were searched with the learned potential PET-MAD, which also proposed the steps, and relaxed on r²SCAN+rVV10's forces at the k-point (¼, ¼, ¼). Values in r²SCAN, PBEsol and LDA are each relaxed again in that functional, on its own lattice, and HSE06's are single points on the r²SCAN+rVV10 structures. Energies, gaps and charges are taken on four k-points that include Γ, after a search for lower electronic states, which also tries spin in the main method, and in the others if the gap is narrow. A gap is between the last filled and the first empty level there, a defect's included. The smooth cutoff is centred at 570 eV. The cell's edges are free and its angles held, but for the monoclinic phase's own. The polar phase's long axis is a, its polar and spacer layers alternate along b, and its polar axis is c. Space groups are those of the pure oxides. Each phase was tested for a plateau by relaxing its atoms further, towards 0.001 eV/Å, and then its cell if they moved, and any fall of over 0.5 meV per formula unit was kept. The cations are in one fixed quasi-random arrangement. Coordinations are Hoppe's effective ones, with their weighted bond lengths. PET-MAD tried each compensating vacancy or guest anion on each site in turn, separately in each stress-free phase. With several such vacancies that reaches only a few of their arrangements, so a phase's lowest one may lie several to tens of meV per formula unit under the one that is given. The search for the tetragonal phase leans against forms in which Hf and Zr lose their eighth bond, and of two searches for a sevenfold phase, one that keeps it whole is preferred to one that half collapses. Two cells' levels are lined up by the mean electrostatic potential at their O atoms. There is no vibrational, surface or interface energy.", "known_errors": ["The checks against measurements give mean differences, for r²SCAN+rVV10 unless another method is named. Our marks were set beforehand. A value's is in brackets, and changes between compositions or stresses have to be within 50% of their size, with 80% going the right way.", "The polar phase's lattice constants, against measured ones of HfO2 with Ce, Y or Zr and of ZrO2: 0.6% off on 16 values (mark 1%). This met our marks.", "The HSE06 gap, against a film of Hf0.5Zr0.5O2: 6% too high on 1 value (mark 10%). This met our marks.", "The tetragonal phase's energy over the monoclinic's at 0 K, against the heats of that change in hot HfO2 and ZrO2: 28% too high on 2 values (mark 30%); the change is 98% off. This missed our marks.", "Whether the dopants with which one lab found a high remanent polarisation (Y, La, Sr, Ba, Nd, Sm and Er) favour polar over monoclinic HfO2, at 6.25%, more than those with a low one (Al, Ga, In, Mg, Co and Ni): 42 of 42 pairs go the right way. This met our marks. The order within either group wasn't tested.", "Which way HfO2's phases move with more Y, Sr, Ba, Mg or Ce, against experiment: 5 of 6 go the right way. This met our marks. The wrong one is Mg's.", "Other dopants weren't checked, nor the effects of vacancies or strain.", "VASP's r²SCAN+rVV10 differs by 6% on 23 energies (of 36 meV per formula unit on average).", "In undoped crystals, on 33 energies (of 47 meV per formula unit on average), the differences from the RPA are 6% for r²SCAN+rVV10, 33% for r²SCAN, 13% for PBEsol, 35% for LDA and 50% for HSE06.", "A doped cell's stress-free phases are searched twice, the second time harder. So a lower form may remain.", "Another quasi-random arrangement of the dopants changed 84 energies between phases by 24% on average, and 28 meV per formula unit at most."], "r²SCAN+rVV10_over_the_polar_phase_in_two_other_quasi_random_arrangements_searched_once_meV_per_formula_unit": ["no polar phase was found", "no polar phase was found"], "phases": {"polar orthorhombic (Pca2₁)": {"search": "PET-MAD relaxed 507 starts, of which 0 kept this phase, and r²SCAN+rVV10 refined 2.", "not_found": "In r²SCAN+rVV10 it relaxed to a structure nearer to the Pbcn phase. It ended 0.54 Å rms from the pure Pbcn phase, with 16 atoms over 0.7 Å from its sites, and 45% of the way to the tetragonal phase."}, "monoclinic (P2₁/c)": {"search": "PET-MAD relaxed 507 starts, of which 0 kept this phase, and r²SCAN+rVV10 refined 2.", "not_found": "In r²SCAN+rVV10 it distorted past our own limits for counting it as that phase. It ended 0.39 Å rms from the pure monoclinic phase, with 6 atoms over 0.7 Å from its sites, and 17% of the way to the polar phase."}, "antipolar orthorhombic (Pbca)": {"search": "PET-MAD relaxed 507 starts, of which 0 kept this phase, and r²SCAN+rVV10 refined 2.", "not_found": "In r²SCAN+rVV10 it relaxed to a structure nearer to the cubic phase. It ended 0.60 Å rms from the pure cubic phase, with 23 atoms over 0.7 Å from its sites, and 44% of the way to the antipolar phase."}, "tetragonal (P4₂/nmc)": {"search": "PET-MAD relaxed 507 starts, of which 0 kept this phase, and r²SCAN+rVV10 refined 2.", "not_found": "In r²SCAN+rVV10 it distorted past our own limits for counting it as that phase. It ended 0.54 Å rms from the pure tetragonal phase, with 15 atoms over 0.7 Å from its sites, and 22% of the way to the polar phase."}, "non-polar orthorhombic (Pbcn)": {"search": "PET-MAD relaxed 507 starts, of which 0 kept this phase, and r²SCAN+rVV10 refined 2.", "not_found": "In r²SCAN+rVV10 it relaxed to a structure nearer to the tetragonal phase. It ended 0.54 Å rms from the pure tetragonal phase, with 23 atoms over 0.7 Å from its sites, and 43% of the way to the Pbcn phase."}}, "r²SCAN+rVV10_structure_of_the_polar_start's_end": {"cell_A": [[10.479, 0.0, 0.0], [0.0, 9.901, 0.0], [0.0, 0.0, 10.095]], "fractional_positions": {"B": "0.9584 0.9748 0.0562; 0.2895 0.4815 0.3261; 0.4382 0.1380 0.2950; 0.5674 0.4568 0.3993; 0.5136 0.6924 0.6851; 0.8095 0.4315 0.3166", "Hf": "0.0194 0.9867 0.5335; 0.9833 0.2301 0.2395; 0.0030 0.2602 0.7819; 0.0387 0.5185 0.0278; 0.0200 0.4810 0.5217; 0.9932 0.7475 0.2614; 0.9845 0.7373 0.7478; 0.2097 0.0169 0.2637; 0.2573 0.0312 0.7722; 0.2714 0.2955 0.0654; 0.2963 0.2729 0.5381; 0.2518 0.5222 0.7642; 0.2619 0.7486 0.0346; 0.2346 0.7315 0.5045; 0.4971 0.0088 0.0043; 0.5216 0.9780 0.5445; 0.5042 0.2746 0.7984; 0.5113 0.5486 0.9874; 0.4701 0.7563 0.2888; 0.7063 0.0079 0.2555; 0.7532 0.9927 0.7953; 0.7662 0.2698 0.0094; 0.7742 0.2406 0.5370; 0.7296 0.5168 0.7309; 0.7656 0.7487 0.0280; 0.7522 0.7050 0.4554", "O": "0.1529 0.1510 0.1337; 0.0628 0.1112 0.3713; 0.1902 0.1084 0.5937; 0.1035 0.1056 0.8482; 0.0858 0.3824 0.1610; 0.2071 0.4142 0.4184; 0.1278 0.3615 0.6495; 0.1743 0.3931 0.9108; 0.1438 0.6506 0.1547; 0.0752 0.6358 0.4106; 0.1245 0.6165 0.6464; 0.1064 0.6698 0.8940; 0.0548 0.9120 0.1322; 0.1381 0.8735 0.3909; 0.1385 0.8677 0.6628; 0.4092 0.1351 0.1616; 0.3296 0.1473 0.3737; 0.4218 0.1234 0.6506; 0.3539 0.1529 0.9049; 0.3262 0.4195 0.2121; 0.4658 0.3857 0.4378; 0.3675 0.3776 0.6964; 0.4421 0.3627 0.9764; 0.4191 0.6639 0.1208; 0.3216 0.6147 0.3611; 0.3795 0.6561 0.6478; 0.3372 0.6073 0.9124; 0.3154 0.8719 0.1884; 0.3838 0.8606 0.4492; 0.3420 0.8984 0.9123; 0.6555 0.1288 0.1017; 0.5469 0.1009 0.3579; 0.6885 0.0650 0.6096; 0.5950 0.1112 0.8590; 0.6932 0.3923 0.3953; 0.6378 0.3374 0.6587; 0.6616 0.3990 0.9005; 0.6582 0.6077 0.0917; 0.5768 0.5933 0.3597; 0.6310 0.6372 0.6006; 0.5576 0.6193 0.8065; 0.5581 0.8934 0.1628; 0.6320 0.8598 0.4043; 0.5311 0.8379 0.6807; 0.6497 0.8807 0.9249; 0.9067 0.0988 0.1013; 0.8106 0.1318 0.3647; 0.9365 0.1533 0.6120; 0.8349 0.1632 0.8509; 0.8178 0.3633 0.1870; 0.9165 0.3600 0.3965; 0.8761 0.3891 0.6578; 0.9248 0.3781 0.9328; 0.9150 0.6435 0.1030; 0.8367 0.5752 0.3320; 0.8797 0.6270 0.6028; 0.8326 0.6530 0.8513; 0.8143 0.8485 0.1981; 0.9004 0.8415 0.4317; 0.8892 0.8990 0.6841; 0.9062 0.9101 0.9477"}}, "run_times": ["one phase's search with PET-MAD, and its r²SCAN+rVV10 relaxations in our DFT code, 20 runs (93 atoms): 1,780 to 8,901 s each on 8 vCPUs (AMD EPYC, Intel Xeon).", "r²SCAN+rVV10 single points in our DFT code, with a search for lower electronic states and Bader charges (93 atoms): 748 s on 16 vCPUs (AMD EPYC)."]}